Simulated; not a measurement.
{"formula": "Ba2Mn2OSe2F2", "space_group": "I4/mmm", "property": "barrier to an ion's migration", "of": {"ion": "Ba", "charge": 2, "mechanism": "interstitial", "path": "the easiest"}, "method": {"name": "r²SCAN in a supercell, on paths from nudged elastic bands in the learned potential PET-OMat", "program": "The DFT code, with UPET 0.3.1 and ASE 3.30 for the paths", "known_error": "For insulators' own interstitials we have compared only four barriers with measurements, and plain r²SCAN was 0.2 to 0.4 eV too low for F in three fluorites, and 0.06 for Ag in AgBr; none of those tests was on a magnet."}, "notes": ["The barrier is the least energy, above the lowest form of one isolated interstitial, at which the hops that were found join into an endless path. The energy to make the interstitial, its binding to other defects, and zero-point motion are left out.", "The supercell has 81 atoms and repeats every 12.7 Å, with the crystal's lattice held. The interstitial is made by adding Ba²⁺, against a uniform background charge, so no polaron goes with it.", "The potential's own figures and the hops' lengths come from structures that the learned potential PET-OMat relaxed and DFT didn't. The potential was trained on PBE, and has no notion of charge.", "Fixed settings of the search for hops, unless a run says otherwise: BFGS relaxes the defect's forms to 0.015 eV/Å or for 150 steps, whichever comes first. Each hop is first relaxed halfway along, in up to 5 of the roomiest ways past the atoms in between. Only hops that may bear on a barrier, and a few more, get a band, by one of those ways. Another way gets one only if its middle lies below that band's top, so a lower way can be missed. A band starts with 5 to 9 images between its ends, and has springs of 1 eV/Å² and the improved tangent. FIRE moves it to 0.3 eV/Å or for 25 steps, and then, with its top image climbing and looser limits for the others, to 0.04 eV/Å or for 80 steps. A band that passes a resting place is split there. A top image that hasn't settled is then moved on its own, by BFGS. A hop is given up if its ends relax to other places, if over 0.12 eV/Å is left on its top image, or if an atom jumps over 2.2 Å between images. In a larger cell BFGS relaxes each form and saddle to 0.01 eV/Å or for 110 steps, with a saddle kept from moving along its unstable mode, or along its band if none is found. It counts as lost there if its fastest atom's distance to one of its 4 nearest neighbours changes by over 0.3 Å. Any band still running 120 minutes into the search is stopped, and so is any relaxation at 180 minutes.", "Fixed settings of the denser bands in PET-OMat: up to 12 hops that still have no saddle, and may decide the easiest path or the barrier that was asked for, get such bands from two starts, and keep the lower. Those have 7 to 35 images between their ends, whatever number the run has set, and springs of 5 eV/Å². FIRE moves them whole for up to 250 steps, and only then do their top images climb, by BFGS. They are given up 220 minutes into the search, and in this potential the search's other two limits on time are 180 minutes longer than usual.", "Fixed settings of DFT's correction of a hop: it takes up to 10 quasi-Newton steps, which start from the potential's force constants and move no atom over 0.2 Å. They end once the next is predicted to change the energy by under 0.02 eV, or 0.06 after the last that is allowed, and that change is added. A saddle whose first forces reach 0.15 eV/Å (rms) is also tested by a step off it, if any step is left.", "The remaining notes are on the crystal's structure and ground state.", "r²SCAN can choose the wrong magnetic order, or give one to a crystal that really has none."], "caution": "Some of these results are doubtful; see the notes after them.", "values": {"barrier_eV": 0.69, "path_crosses_the_crystal": "in the ab plane", "hops_calculated_in_DFT": [{"between": "form A and form A", "length_Å": 2.56, "saddle_above_the_lowest_form_eV": 0.69}, {"between": "form A and form B", "length_Å": 1.79, "saddle_above_the_lowest_form_eV": 0.69}], "neighbours_of_the_moving_ion": {"at_the_limiting_saddle": "2 F at 2.30 Å, 2 more F at 2.96 Å and 1 Se at 3.02 Å", "nearest_other_atom_there": "Ba at 3.06 Å", "nearest_F_there_had_they_not_moved": "1.56 to 1.60 Å"}, "by_the_learned_potential_alone": {"barrier_without_size_correction_eV": 0.68, "energies_along_the_limiting_hop_without_size_correction_eV": [0.01, 0.35, 0.69, 0.43, 0.12, 0.04, 0.02], "limiting_hop_bows_by_Å": 0.4}}, "structure": {"cell": {"a": 4.239, "c": 19.886}, "sites": [["Ba", "4e", 0, 0, 0.1715], ["Mn", "4c", 0, 0.5, 0], ["O", "2a", 0, 0, 0], ["Se", "4e", 0, 0, 0.4073], ["F", "4d", 0, 0.5, 0.25]], "relaxed_in": "r²SCAN", "starting_structure": "a calculated one from the Materials Project"}, "ground_state": {"method": "r²SCAN", "program": "dft", "energy_above_hull_meV_per_atom": 0, "magnetic_order": "antiferromagnetic"}, "notes_on_the_results": {"notes": ["As the potential relaxes it in this supercell, without DFT, the interstitial can rest in several forms. Form A is at (0.00, 0.08, 0.26), with 4 F at 2.39 to 2.49 Å, 1 Se at 2.95 Å and 3 Ba at 3.05 to 3.44 Å. Form B, which is 0.33 eV higher, is at (0.00, 0.50, 0.23), with 5 F at 2.34 to 2.66 Å, 2 Se at 3.25 Å and 4 Ba at 3.10 to 3.46 Å (1 atom of F has moved 1.9 Å).", "As the potential relaxes it, form A has equivalent places 0.7 Å apart, which the search counts as one. No saddle was sought for the step between them, so if the path needs that step, the barrier may be higher.", "The barrier isn't corrected for the strain between the defect and its periodic copies, which is often worth 0.1 eV. The potential's correction, from a cell of 324 atoms (18.0 Å), wasn't applied, since not every form and saddle could be followed into that cell.", "The supercell's net moment is 0.0 μB with the interstitial at rest, and 0.0 at the saddle. Each was started from one pattern of spins, and other states of the spins or orbitals, which weren't searched, could shift the barrier.", "On the potential's interstitial and saddle, r²SCAN found forces of 0.14 eV/Å (rms). Relaxing them in r²SCAN moved atoms by up to 0.06 Å. That took 1 step for the interstitial and 1 step for the saddle.", "No barrier is given for all three directions, since the search in the learned potential found no path in all three directions among the hops of up to 6.3 Å that it screened. Longer hops, and paths by way of any but the lowest few resting places, weren't tried.", "To the potential this lattice is squeezed, with a mean pressure of 3.6 GPa, which can shift its own values. PET-OMat learned the oxides and fluorides of Mn with a Hubbard U. PET-OMat takes no spins as input, and learned mostly from parallel ones.", "In the supercell the potential has 0.69 eV for the saddle that limits its own easiest path, and on the same structures, with no atom moved, a second potential, MACE-MPA-0, has 0.51 eV.", "The search follows a limited number of forms and hops, and can miss a lower path. Of 4 candidate hops, all were followed to a saddle, and 2 of those proved to be several hops in a row.", "The remaining notes are on the crystal's structure and ground state.", "Without a U, the gap in r²SCAN of a compound with moments on an open d shell can be several times too narrow."]}, "run_times": {"this_property": ["The learned potential PET-OMat, relaxations and nudged elastic bands for an interstitial's hops, then single points of the smaller cell in MACE-MPA-0 (82 atoms, at least 4 paths, minima and saddles relaxed again with 325 atoms): 11 min on 16 vCPUs (Intel Xeon).", "The learned potential PET-OMat, finite-difference Hessian to precondition DFT's steps, 3 runs (82 atoms): 50 to 58 s each on 4 vCPUs (AMD EPYC), summing to 2.7 min.", "r²SCAN single point, 6 runs (82 atoms, 1 k-point, spin-polarised, charged cell): 24 to 32 s each on 16 vCPUs (AMD EPYC), summing to 2.8 min.", "Together these used 3.7 vCPU-hours."]}}